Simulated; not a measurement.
{"formula": "CsBiMn2Br8", "space_group": "R32", "property": "band gap", "method": {"name": "HSE06, without phonons or spin–orbit coupling, but for the values that name the coupling", "program": "dft", "known_error": "In our tests on 44 magnetic insulators of 3d metals, HSE06 missed the measured gap, mostly an edge of absorption, by 0.7 eV on average, and was usually too wide."}, "notes": ["HSE06's band edges were sought on its k-mesh, at points where the ground state's bands lie at or near their edges, and where its own levels pointed to a narrower gap. So a place that symmetry doesn't fix is usually taken from those bands, and is only rough.", "Excitations within a partly filled d shell can absorb light far below this gap.", "That is with the moments along c, and is only an estimate, since a magnet's band edges may be other states in the two methods.", "Coordinates of k are in the reciprocal axes of the conventional cell.", "The remaining notes are on the crystal's structure and ground state.", "r²SCAN+U+rVV10 can choose the wrong magnetic order, or give one to a crystal that really has none."], "caution": "The crystal's structure or ground state is in some doubt; see the notes after the results.", "values": {"band_gap_eV": 3.23, "gap_type": "indirect", "valence_top_at": "near k = (0.33, 0.33, 0)", "conduction_bottom_at": "zone-boundary point k = (0, 0.5, 1)", "least_direct_gap_eV": 3.31, "least_direct_gap_at": "near k = (0.19, 0.42, 0.56)", "band_gap_with_spin_orbit_eV": 2.31, "sizes_of_the_largest_moments_within_atomic_spheres_μB": {"Mn": 4.36}}, "structure": {"cell": {"a": 6.752, "c": 30.892}, "sites": [["Cs", "3a", 0, 0, 0], ["Bi", "3b", 0, 0, 0.5], ["Mn", "6c", 0, 0, 0.253], ["Br", "6c", 0, 0, 0.3316], ["Br", "18f", -0.0086, 0.3515, 0.2264]], "relaxed_in": "r²SCAN+U+rVV10 (U = 1.7 eV on Mn)", "starting_structure": "a calculated one from the Alexandria database"}, "ground_state": {"method": "r²SCAN+U+rVV10", "program": "dft", "energy_above_hull_meV_per_atom": 114, "band_gap_eV": 2.6, "band_gap_with_spin_orbit_eV": 1.67, "magnetic_order": "antiferromagnetic"}, "notes_on_the_results": {"notes": ["The gap with spin–orbit coupling is HSE06's, less the 0.92 eV that the coupling takes from the gap in r²SCAN+U+rVV10 on this structure.", "The remaining notes are on the crystal's structure and ground state.", "The crystal's relaxation moved far from the starting structure."]}, "run_times": {"this_property": ["HSE06 single point with band energies (12 atoms, 25 k-points, bands at 6 k-points, spin-polarised): 74 s on 16 vCPUs (Intel Xeon)."]}}